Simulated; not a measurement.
{"formula": "NdTm3S6", "space_group": "P2_1/m", "property": "lattice thermal conductivity", "of": {"temperature_K": 600}, "method": {"name": "the phonons' Boltzmann equation with three-phonon, four-phonon and isotope scattering, and wave-like tunnelling between branches, on forces from r²SCAN", "program": "Our DFT code, phono3py 4.13 and FourPhonon 1.3, with our own scripts for the force constants", "known_error": "In our test of r²SCAN near 300 K on 44 crystals that are bonded in three dimensions, it lay typically 13% above single crystals' measured values and 50% above polycrystals', and one in ten was off by a factor of 2."}, "notes": ["The crystal is taken as perfectly ordered, and any mixing of its elements on one kind of site, as in a solid solution, would usually lower the conductivity, and greatly if their masses differ widely.", "The conductivity is a mean over directions, for the perfect lattice as it is at 0 K, whether or not that survives to this temperature.", "The force constants were fitted to the forces in 70 randomly displaced supercells, with Born charges found by perturbation theory in our DFT code with r²SCAN.", "The strongest bonds set the cubic forces' share, which says little of a loosely held atom.", "The carriers' medians are weighted by the heat that each mode carries, and that of the free path needn't be the product of the other two. These medians follow whichever modes still carry the heat, so more scattering can raise them.", "Branches are counted from the lowest at each wavevector.", "The phonons' mesh has 325 wavevectors, and a listed mode's share of the heat is that of all its equivalent wavevectors together. The modes nearest Γ also stand for the longer waves that the mesh misses, so their shares, and those of the lowest frequencies, depend on the mesh.", "Tunnelling between branches is in the conductivity, and is left out of the shares of the heat and of the medians.", "An element's sites are numbered in the order in which the structure lists them.", "Wavevectors q are in the reciprocal axes of the conventional cell.", "Our tests of these vibrations against measurement had no crystal with a partly filled 4f shell in the core.", "The remaining notes are on the crystal's structure and ground state.", "Nd and Tm are calculated as trivalent, with their 4f electrons held in the core, so those moments and levels are left out. Their PAW files are pslibrary's, regenerated with an added f projector that was set by agreement with VASP.", "Tm's empty 4f level may really lie below the conduction band, and narrow the gap.", "The gap in r²SCAN is typically 20 to 30% too narrow, by our tests."], "structure": {"cell": {"a": 10.956, "b": 3.937, "c": 11.219, "beta": 108.9}, "sites": [["Nd", "2e", 0.0495, 0.25, 0.1957], ["Tm", "2e", 0.1614, 0.25, 0.5871], ["Tm", "2e", 0.4419, 0.25, 0.333], ["Tm", "2e", 0.6798, 0.25, 0.0017], ["S", "2e", 0.1193, 0.25, 0.9637], ["S", "2e", 0.394, 0.25, 0.558], ["S", "2e", 0.4775, 0.25, 0.1118], ["S", "2e", 0.7332, 0.25, 0.7714], ["S", "2e", 0.8019, 0.25, 0.2513], ["S", "2e", 0.9183, 0.25, 0.5925]], "relaxed_in": "r²SCAN", "starting_structure": "a calculated one from the Materials Project"}, "values": {"conductivity_W_per_m_K": 1.8, "conductivity_by_axis_W_per_m_K": {"a": 1.4, "b": 2.2, "c": 1.8}, "principal_conductivities_W_per_m_K": [1.4, 1.9, 2.2], "isotopically_pure_conductivity_W_per_m_K": 1.8, "conductivity_in_100_nm_grains_W_per_m_K": 1.4, "conductivity_by_axis_within_one_100_nm_grain_W_per_m_K": {"a": 1.1, "b": 1.9, "c": 1.4}, "frequency_below_which_heat_is_carried_in_100_nm_grains_cm-1": {"50%": 54, "90%": 111}, "percent_of_heat_by_the_lowest_three_branches_in_100_nm_grains": 51, "lattice_thermal_diffusivity_mm2_per_s": 1.0, "isochoric_heat_capacity_MJ_per_m3_K": 1.77, "heat_carriers": {"median_free_path_nm": 18, "median_speed_km_per_s": 2.2, "median_lifetime_ps": 8.4, "percent_of_heat_capacity_that_carries_half_the_heat": 0.83}, "frequency_below_which_heat_is_carried_cm-1": {"50%": 44, "90%": 103}, "percent_of_heat_by_frequency_cm-1": {"0 to 20": 9, "20 to 40": 36, "40 to 60": 22, "60 to 80": 13, "80 to 100": 10, "100 to 120": 5, "120 to 140": 3, "over 140": 4}, "percent_of_heat_by_branch": {"1": 17, "2": 21, "3": 23, "4": 5, "5": 3, "6": 3, "7 to 60": 29}, "modes_that_carry_the_most_heat": [{"branch": 3, "at": "q = (0, 0, 1/5)", "equivalent_wavevectors": 2, "frequency_cm-1": 31, "speed_km_per_s": 4.8, "lifetime_ps": 33, "percent_of_heat": 4.8}, {"branch": 3, "at": "q = (0, 1/13, 0)", "equivalent_wavevectors": 2, "frequency_cm-1": 31, "speed_km_per_s": 4.6, "lifetime_ps": 24, "percent_of_heat": 3.5}, {"branch": 3, "at": "q = (1/5, 0, 0)", "equivalent_wavevectors": 2, "frequency_cm-1": 30, "speed_km_per_s": 4.5, "lifetime_ps": 22, "percent_of_heat": 2.8}, {"branch": 3, "at": "q = (0, 1/13, 1/5)", "equivalent_wavevectors": 4, "frequency_cm-1": 42, "speed_km_per_s": 4.3, "lifetime_ps": 12, "percent_of_heat": 2.7}, {"branch": 1, "at": "q = (0, 0, 1/5)", "equivalent_wavevectors": 2, "frequency_cm-1": 16, "speed_km_per_s": 2.5, "lifetime_ps": 48, "percent_of_heat": 1.9}, {"branch": 3, "at": "q = (1/5, 1/13, 0)", "equivalent_wavevectors": 4, "frequency_cm-1": 39, "speed_km_per_s": 4.1, "lifetime_ps": 10, "percent_of_heat": 1.9}, {"branch": 2, "at": "q = (0, 1/13, 1/5)", "equivalent_wavevectors": 4, "frequency_cm-1": 24, "speed_km_per_s": 2.6, "lifetime_ps": 26, "percent_of_heat": 1.9}, {"branch": 3, "at": "q = (1/5, 1/13, −1/5)", "equivalent_wavevectors": 4, "frequency_cm-1": 44, "speed_km_per_s": 4.2, "lifetime_ps": 9.4, "percent_of_heat": 1.8}], "heat_capacity_weighted_anharmonic_linewidth_percent_of_frequency": 3.7, "cubic_forces_at_classical_thermal_displacements_percent_of_harmonic": 24, "four_phonon_percent_of_heat_carrying_phonons_scattering": 8, "tunnelling_percent_of_conductivity": 14}, "ground_state": {"method": "r²SCAN", "program": "our DFT code", "energy_above_hull_meV_per_atom": 0, "magnetic_order_without_4f_moments": "none"}, "notes_on_the_results": {"notes": ["The direction of the lowest principal value lies 1° from a.", "The conductivity would be 8% higher without four-phonon scattering, and 1% lower in the relaxation-time approximation.", "Our own correction for the longest sound waves, which phono3py's mesh samples poorly, gives 13% of the conductivity.", "The grains' walls are taken to scatter every phonon. The conductivity in grains includes 0.26 W/(m K) of tunnelling, which was calculated again with the walls' scattering added to the modes' widths. The values by axis within one grain include tunnelling.", "Tunnelling isn't calculated again for the mean values without four-phonon scattering and with one isotope of each element, but is held at 0.26 W/(m K).", "By the fitted force constants, the lowest optical mode at Γ is 43 cm⁻¹, moving the atoms mostly along b, with 80% of its kinetic energy on Tm (44% on Tm1 and 23% on Tm3) and 18% on S; and the lowest mode of the waves that double the cell, at q = (1/2, 0, 0), is 29 cm⁻¹, moving the atoms mostly along b, with 57% of its kinetic energy on Tm (51% on Tm1), 22% on Nd and 21% on S. Under 40 cm⁻¹ the fit can be off by tens of cm⁻¹, and can hide a weak instability. A mode can be low because its atoms are heavy, so these shares needn't show which atom is held most loosely.", "The 4f levels of Nd and Tm, which scatter phonons and hold heat in a real crystal, are left out.", "A separate calculation of its harmonic spectrum, by frozen waves, found no imaginary mode at its own wavevectors."]}, "run_times": {"this_property": ["Drawing of randomly displaced supercells: 2 s on 4 vCPUs (AMD EPYC).", "Our DFT code, r²SCAN single point, 74 runs: from 13 s (80 atoms, 4 k-points) to 65 s (100 atoms, 2×2×2 k-mesh) on 16 vCPUs, summing to 32 min.", "Our DFT code, r²SCAN DFPT permittivity and Born charges with their ground state (20 atoms, 48 k-points, 336-point k-mesh for the field's response in a reduced basis): 8.3 min on 16 vCPUs (AMD EPYC).", "phono3py and FourPhonon, phonon Boltzmann transport with three-phonon scattering and randomly sampled four-phonon processes, after a fit of force constants to given forces (20 atoms, 325 three-phonon q-points): 6.8 min on 16 vCPUs (AMD EPYC).", "Together these used 13 vCPU-hours."]}}